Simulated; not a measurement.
{"formula": "BeGaAlSe4", "space_group": "I-4", "property": "relaxed structure and formation energy", "method": {"name": "r²SCAN", "program": "dft", "known_error": "On compounds other than oxides and halides in our tests, it missed measured formation enthalpies by 0.06 eV per atom and volumes by 1.6% on average. Its competing phases and elements may have used any of our builds. Put on one zero, their energies agreed within 0.13 meV per atom in nine of ten, but about one magnetic run in fifty ended in another state."}, "notes": ["A learned potential took the relaxation's first steps, and DFT finished it. No distortion of lower symmetry was looked for, except any that an order of spins or orbitals brings, so the crystal may be unstable against one.", "The hull is built from a list of measured and predicted phases of these elements, in the same method. Most of those were relaxed by a learned potential and then loosely by DFT, which in a few left the potential's cell as it was.", "The gap in r²SCAN is typically 20 to 30% too narrow, by our tests."], "structure": {"cell": {"a": 5.38, "c": 10.846}, "sites": [["Be", "2a", 0, 0, 0], ["Ga", "2c", 0, 0.5, 0.25], ["Al", "2b", 0, 0, 0.5], ["Se", "8g", 0.2264, 0.2507, 0.8753]], "relaxed_in": "r²SCAN", "before_relaxation": {"source": "a calculated one, made by putting other elements into a structure from the Materials Project or the Crystallography Open Database and relaxing it with the learned potential PET-OMat", "space_group": "I-4", "cell": {"a": 5.411, "c": 10.965}, "sites": [["Be", "2a", 0, 0, 0], ["Ga", "2c", 0, 0.5, 0.25], ["Al", "2b", 0, 0, 0.5], ["Se", "8g", 0.2229, 0.2523, 0.8755]]}}, "values": {"formation_energy_eV_per_atom": -0.885, "energy_above_hull_meV_per_atom": 3, "cohesive_energy_eV_per_atom": 3.79, "band_gap_eV": 2.65, "gap_is_direct": false, "least_direct_gap_eV": 2.92, "density_g_per_cm3": 4.46, "volume_Å3_per_atom": 22.42, "magnetic_order": "none", "dimensions_of_bonding": 3, "is_polar": false, "nearest_neighbours_Å": {"Be–Se": 2.27, "Al–Se": 2.41, "Ga–Se": 2.41}, "neighbours": {"Be": "4 Se at 2.27 Å [BeSe₄ tetrahedron]", "Ga": "4 Se at 2.41 Å [GaSe₄ tetrahedron]", "Al": "4 Se at 2.41 Å [AlSe₄ tetrahedron]", "Se": "1 Be at 2.27 Å, 1 Al at 2.41 Å and 1 Ga at 2.41 Å"}, "shortest_distances_of_other_pairs_Å": {"Be–Al": 3.8, "Be–Ga": 3.82, "Ga–Al": 3.82}, "lowest_mixture_of_other_formulas": [{"formula": "BeAl2Se4", "space_group": "I-42m", "share_of_atoms": 0.5, "formation_energy_eV_per_atom": -0.997, "structure_is_by_analogy": true}, {"formula": "BeGa2Se4", "space_group": "I-4", "share_of_atoms": 0.5, "formation_energy_eV_per_atom": -0.778, "structure_is_by_analogy": true}], "energy_above_that_mixture_meV_per_atom": 3}, "notes_on_the_results": {"notes": ["Through its 4 Se, Be shares corners with 4 Ga and 4 Al. Through its 4 Se, Ga shares corners with 4 Be and 4 Al. Through its 4 Se, Al shares corners with 4 Be and 4 Ga.", "The formation energy is relative to hcp Be, α-Ga, fcc Al and trigonal Se.", "Another structure of this formula, one from Alexandria in space group I-4 too, lies 3 meV per atom below the crystal, which counts as a tie, and has nearly the same volume.", "No moments survive from a start with parallel spins.", "The band gap is indirect, from Γ to the zone-boundary point k = (0, 0, 1). The least direct gap lies at Γ. Here k is in the reciprocal axes of the conventional cell."]}, "run_times": {"relaxation_and_ground_state": ["The learned potential PET-MAD, first guess at the structure, which DFT may not use (7 atoms): 11 s on 4 vCPUs (AMD EPYC).", "r²SCAN single point, 2 runs (7 atoms): 14 s (75 k-points, spin-polarised) and 15 s (245 k-points) on 4 vCPUs (Intel Xeon).", "r²SCAN relaxation (7 atoms, 75 k-points, 4 steps): 16 s on 4 vCPUs (Intel Xeon).", "r²SCAN single point with band energies, 2 runs (7 atoms, 75 k-points): 12 s (bands at 16 k-points) and 26 s (bands at 81 k-points) on 4 vCPUs (Intel Xeon).", "Together these used 6.3 vCPU-minutes."]}}